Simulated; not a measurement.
{"formula": "MgMnTi(PO4)3", "space_group": "Cc", "property": "relaxed structure and formation energy", "method": {"name": "r²SCAN+U (U = 1.7 eV on Mn and 1.4 eV on Ti)", "program": "dft", "known_error": "On oxides and halides with a U in our tests, it missed measured formation enthalpies by 0.03 eV per atom and volumes by 1% on average. Its competing phases and elements may have used any of our builds. Put on one zero, their energies agreed within 0.13 meV per atom in nine of ten, but about one magnetic run in fifty ended in another state."}, "notes": ["A learned potential took the relaxation's first steps, and DFT finished it. No distortion of lower symmetry was looked for, except any that an order of spins or orbitals brings, so the crystal may be unstable against one.", "The hull is built from a list of measured and predicted phases of these elements, in the same method. Most of those were relaxed by a learned potential and then loosely by DFT, which in a few left the potential's cell as it was.", "The energies of the metals with a U, and of O₂, F₂ and Cl₂, each have a shift that is fitted to measured formation enthalpies.", "A label such as P1 counts that element's sites, in the structure's order.", "The formation energy is relative to hcp Mg, Mn's fitted energy, Ti's fitted energy, black P (measured enthalpies usually start from red P or else from white P, which lies higher) and O₂'s fitted energy.", "In our tests on oxides, the gap in r²SCAN with a U missed measured ones by 0.5 eV on average, and was about as often too wide as too narrow.", "r²SCAN+U can choose the wrong magnetic order, or give one to a crystal that really has none.", "With a U, an order of the d orbitals can distort a crystal far more than it really does."], "caution": "Some of these results are doubtful; see the notes after them.", "values": {"formation_energy_eV_per_atom": -2.679, "energy_above_hull_meV_per_atom": 24, "band_gap_eV": 1.16, "gap_is_direct": true, "least_direct_gap_eV": 1.16, "density_g_per_cm3": 3.17, "volume_Å3_per_atom": 12.0, "magnetic_order": "ferromagnetic", "kind_of_order_is_decided_in_this_method": true, "net_moment_μB_per_formula_unit": 4.0, "dimensions_of_bonding": 3, "is_polar": true, "nearest_neighbours_Å": {"P–O": 1.49, "Mn–O": 1.86, "Ti–O": 1.86, "Mg–O": 2.05}, "neighbours": {"Mg": "6 O at 2.05 to 2.18 Å", "Mn": "6 O at 1.86 to 2.22 Å [MnO₆ octahedron, uneven bonds, angles 77 to 101°]", "Ti": "6 O at 1.86 to 2.07 Å [TiO₆ octahedron, uneven bonds, angles 77 to 98°]", "P1, P2 and P3": "4 O at 1.49 to 1.55 Å", "O1, O9 and O11": "1 P at 1.55 Å, 1 Ti at 2.03 to 2.07 Å and 1 Mg at 2.13 to 2.17 Å", "O2, O5 and O7": "1 P at 1.49 to 1.51 Å and 1 Mn at 1.86 to 2.02 Å (P–O–Mn 150 to 154°)", "O3 and O12": "1 P at 1.54 to 1.55 Å, 1 Mn at 1.93 to 2.01 Å and 1 Mg at 2.15 to 2.18 Å", "O4": "1 P at 1.52 Å, 1 Mg at 2.05 Å and 1 Mn at 2.22 Å", "O6, O8 and O10": "1 P at 1.54 to 1.55 Å and 1 Ti at 1.86 to 1.88 Å (P–O–Ti 154 to 157°)"}, "shortest_distances_of_other_pairs_Å": {"Mg–Mn": 2.9, "Mg–Ti": 2.99}, "lowest_mixture_of_other_formulas": [{"formula": "MnTi4(PO4)6", "space_group": "R-3", "share_of_atoms": 0.486, "formation_energy_eV_per_atom": -2.8, "structure_is_from": "the Materials Project"}, {"formula": "Mg2P2O7", "space_group": "P2_1/c", "share_of_atoms": 0.306, "formation_energy_eV_per_atom": -2.866, "structure_is_from": "the Materials Project"}, {"formula": "MnPO4", "space_group": "P2_1/c", "share_of_atoms": 0.167, "formation_energy_eV_per_atom": -2.34, "structure_is_by_analogy": true}, {"formula": "MnO2", "space_group": "P4_2/mnm", "share_of_atoms": 0.042, "formation_energy_eV_per_atom": -1.836, "structure_is_from": "the Materials Project"}], "energy_above_that_mixture_meV_per_atom": 24}, "structure": {"cell": {"a": 14.428, "b": 8.514, "c": 8.526, "beta": 124.41}, "sites": [["Mg", "4a", 0, 0.2475, 0], ["Mn", "4a", 0.1426, 0.2547, 0.8612], ["Ti", "4a", 0.3545, 0.2483, 0.6469], ["P", "4a", 0.0993, 0.399, 0.4526], ["P", "4a", 0.2462, 0.041, 0.2594], ["P", "4a", 0.3966, 0.3978, 0.0476], ["O", "4a", 0.0139, 0.3252, 0.2549], ["O", "4a", 0.083, 0.3487, 0.6028], ["O", "4a", 0.0831, 0.4201, 0.9356], ["O", "4a", 0.1525, 0.143, 0.1051], ["O", "4a", 0.1978, 0.0645, 0.8388], ["O", "4a", 0.2153, 0.3488, 0.4998], ["O", "4a", 0.2846, 0.3552, 0.0116], ["O", "4a", 0.3045, 0.0622, 0.6891], ["O", "4a", 0.3417, 0.1462, 0.4166], ["O", "4a", 0.4033, 0.3423, 0.8817], ["O", "4a", 0.4152, 0.4222, 0.5582], ["O", "4a", 0.4857, 0.3259, 0.2422]], "relaxed_in": "r²SCAN+U (U = 1.7 eV on Mn and 1.4 eV on Ti)", "before_relaxation": {"source": "a calculated one from the Materials Project", "space_group": "R3c", "cell": {"a": 8.636, "c": 20.811}, "sites": [["Mg", "6a", 0, 0, 0], ["Mn", "6a", 0, 0, 0.141], ["Ti", "6a", 0, 0, 0.3543], ["P", "18b", 0.0393, 0.3721, 0.4139], ["O", "18b", 0.0049, 0.1914, 0.8082], ["O", "18b", 0.0212, 0.1837, 0.4233], ["O", "18b", 0.1364, 0.4661, 0.3527], ["O", "18b", 0.1654, 0.4835, 0.7403]]}}, "notes_on_the_results": {"notes": ["The crystal's relaxation began in space group R3c with 36 atoms in the primitive cell, and didn't keep that symmetry.", "Through its 6 O, Mg shares faces with 1 Mn and 1 Ti, and corners with 6 P. Through its 6 O, Mn shares a face with 1 Mg, and corners with 6 P. Through its 6 O, Ti shares a face with 1 Mg, and corners with 6 P. Through its 4 O, each P shares corners with 2 Mg, 2 Mn and 2 Ti.", "No other structure of this formula was found to lie lower.", "The gap depends on the magnetic order: on the k-points of the final runs in r²SCAN+U, an order with opposed spins at +4.3 meV per Mn has a gap about 0.4 eV wider than the given order's.", "Occupations of the d shells' natural orbitals, out of 1 for each spin, with U = 1.7 eV on Mn and 1.4 eV on Ti: Mn, majority 0.99 × 3, 0.98, 0.40 and minority 0.22, 0.14, 0.09, 0.07, 0.06; Ti, 0.27 × 2, 0.18, 0.17, 0.15 in both spins.", "The electrons with a U may settle in several states, and this is the lowest that a search found in this cell. The orbitals with a U have less symmetry than the starting structure, and the atoms were free to follow.", "The band gap is direct, at the zone-boundary point k = (1, 0, 0). Both edges of the gap belong to the majority spin. Here k is in the reciprocal axes of the conventional cell."]}, "run_times": {"relaxation_and_ground_state": ["The learned potential PET-OMat, first guess at the structure, which DFT may not use (36 atoms): 12 s on 4 vCPUs (AMD EPYC).", "r²SCAN+U single point, 2 runs (36 atoms, 3×3×3 k-mesh, spin-polarised): 87 to 88 s each on 4 vCPUs (AMD EPYC).", "r²SCAN+U search for the lowest filling of the orbitals, 3 runs (36 atoms, spin-polarised, light settings): from 36 s (6 k-points) to 3.2 min (9 k-points) on 4 vCPUs (AMD EPYC), summing to 4.4 min.", "r²SCAN+U single point, 4 runs (36 atoms, 3×3×3 k-mesh, spin-polarised): 85 to 95 s each on 4 vCPUs (AMD EPYC), summing to 5.9 min.", "r²SCAN+U single point, 21 runs (spin-polarised): from 13 s (36 atoms, 16 k-points, light settings) to 4.3 min (144 atoms, 32 k-points) on 16 vCPUs (AMD EPYC), summing to 19 min.", "r²SCAN+U relaxation, 5 runs (36 atoms, spin-polarised): from 62 s (24 k-points, 11 steps) to 78 s (48 k-points, 6 steps) on 16 vCPUs (AMD EPYC), summing to 5.8 min.", "r²SCAN+U single point with band energies, 2 runs (36 atoms, 128 k-points, spin-polarised): 74 s (bands at 25 k-points) and 1.8 min (bands at 73 k-points) on 16 vCPUs (AMD EPYC).", "Together these used 8.4 vCPU-hours."]}}